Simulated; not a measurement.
{"title": "The residual resistivity of amorphous Ti30Al45C25", "composition, at.%": {"Ti": 30.0, "Al": 45.0, "C": 25.0}, "series": ["The residual resistivity of amorphous Ti–Al–C with Ti:Al about 2:3", "The residual resistivity of amorphous Ti–Al–C with about 25 at.% C"], "method": "The Kubo–Greenwood formula, summed by our own script on the levels and velocities of plane-wave PAW DFT in VASP 6.6.1, in r²SCAN, PBEsol and LDA, all on structures that PBEsol relaxed at 520 eV on 2×2×2 k-points. Each method has one self-consistent run on each cell, on 8 other inequivalent k-points, at 400 eV, with a Gaussian smearing of 0.1 eV and the PBE PAW datasets C, Al and Ti_pv. The runs have no spin, and no moments were tried. A periodic cell conducts perfectly by itself, so each one's conductivity, as a mean over directions, was summed with an added scattering rate η of 0.1 to 0.5 eV (a Lorentzian's half width), and fitted to 1/(ρ + aη) + cη. The result is the cells' mean ρ, and the extrapolation is our own. The atoms are at rest, so it leaves out phonons, as well as grain boundaries, surfaces, spin–orbit coupling and localisation beyond the cell.", "structures found by": "Three glasses of 140 atoms in a cube were quenched on the learned potential PET-MAD-XS, which has no spin, with every mass set to 40 u. Each random packing was held at 4200 K for 4 ps, cooled to 1260 K at a fixed volume, in 20 ps, and then further at zero pressure. The learned potential PET-MAD relaxed its atoms, and PBEsol then relaxed those and its volume. That is a far faster quench than any real one, and a deposited film may be less dense, differently ordered, partly crystalline or of several phases.", "our tests": "We haven't tested the size of the glass's cell, or the speed of its quench.", "lab check": "This method missed its lab check on glasses. r²SCAN (or PBEsol, for one with moments) was off by a factor of 1.5 on average, where our limit for passing is 1.35, against the measured resistivities of 14 amorphous alloys of transition metals with Si, Al or N. It was too low for 12 of them, and sevenfold too low for the richest in Si. It also put two of Ti with Si in the wrong order, among three pairs that differ only in composition. All were of two elements, only one had N, and none had Cu, Ru, Rh, Ir, B, C, O or two transition metals.", "results": {"r²SCAN": {"the residual resistivity, in µΩ·cm": 186, "the same from each cell alone, µΩ·cm": [194, 186, 179], "the same from η of 0.2 to 0.6 eV, µΩ·cm": 188, "states at the Fermi level, per eV and atom": 0.45}, "PBEsol": {"the residual resistivity, in µΩ·cm": 179, "the same from each cell alone, µΩ·cm": [184, 182, 171], "the same from η of 0.2 to 0.6 eV, µΩ·cm": 181, "states at the Fermi level, per eV and atom": 0.49}, "LDA": {"the residual resistivity, in µΩ·cm": 179, "the same from each cell alone, µΩ·cm": [184, 183, 171], "the same from η of 0.2 to 0.6 eV, µΩ·cm": 181, "states at the Fermi level, per eV and atom": 0.5}}, "the methods' range, as % of their mean": 4, "each element's rough share of the states at the Fermi level within the atoms' spheres, in r²SCAN, %": {"Ti": 83, "Al": 10, "C": 7}, "the relaxed cells, in PBEsol": {"density, g/cm³": 3.62, "shortest and typical distance from an atom of the first element to the nearest of the second, Å": {"C–C": [1.37, 2.87], "C–Ti": [1.94, 2.07], "C–Al": [1.92, 2.03], "Ti–Ti": [2.7, 2.88], "Ti–Al": [2.51, 2.68], "Al–Al": [2.5, 2.63]}}, "the first cell": {"vectors, Å": [[12.331, 0.0, 0.0], [0.0, 12.331, 0.0], [0.0, 0.0, 12.331]], "atoms, Å": [["C", 10.43, 3.28, 10.73], ["C", 6.85, 1.48, 4.02], ["C", 0.42, 6.15, 0.9], ["C", 11.46, 6.32, 10.34], ["C", 12.07, 1.12, 7.3], ["C", 9.37, 5.71, 0.07], ["C", 11.84, 4.94, 4.87], ["C", 2.85, 7.23, 5.98], ["C", 5.87, 8.73, 8.23], ["C", 0.07, 10.64, 11.08], ["C", 4.34, 12.27, 4.43], ["C", 3.13, 9.22, 2.65], ["C", 4.13, 5.39, 2.18], ["C", 9.82, 2.3, 4.92], ["C", 10.42, 8.66, 12.13], ["C", 4.44, 9.48, 5.5], ["C", 9.04, 6.57, 8.94], ["C", 5.47, 7.6, 1.36], ["C", 10.72, 10.6, 4.92], ["C", 6.4, 11.53, 6.85], ["C", 1.64, 3.7, 1.66], ["C", 5.58, 2.77, 6.67], ["C", 10.43, 7.04, 6.54], ["C", 10.37, 6.44, 2.62], ["C", 6.86, 10.45, 3.86], ["C", 7.25, 7.71, 10.87], ["C", 0.55, 8.21, 4.09], ["C", 0.4, 3.98, 4.39], ["C", 8.27, 1.49, 7.76], ["C", 4.06, 0.21, 8.16], ["C", 10.89, 3.54, 1.68], ["C", 9.91, 10.11, 6.01], ["C", 3.26, 2.44, 11.75], ["C", 8.55, 5.36, 9.5], ["C", 4.0, 2.64, 3.2], ["Al", 9.14, 9.59, 1.16], ["Al", 2.13, 5.62, 1.91], ["Al", 10.2, 12.01, 2.05], ["Al", 10.2, 2.28, 0.16], ["Al", 1.77, 9.64, 11.76], ["Al", 0.41, 0.36, 2.57], ["Al", 6.42, 0.12, 10.8], ["Al", 1.9, 3.53, 6.07], ["Al", 0.78, 5.5, 9.5], ["Al", 7.18, 9.63, 11.64], ["Al", 3.39, 5.57, 6.92], ["Al", 8.06, 4.76, 4.37], ["Al", 4.77, 7.45, 5.11], ["Al", 2.4, 3.35, 9.02], ["Al", 1.38, 12.16, 10.34], ["Al", 10.13, 4.01, 5.94], ["Al", 7.33, 7.23, 4.88], ["Al", 6.57, 5.81, 10.19], ["Al", 8.09, 3.46, 8.35], ["Al", 3.83, 2.07, 7.33], ["Al", 10.12, 9.98, 8.17], ["Al", 6.43, 12.08, 4.95], ["Al", 0.21, 2.52, 1.03], ["Al", 0.18, 10.37, 3.89], ["Al", 6.34, 4.31, 0.41], ["Al", 6.02, 6.8, 7.58], ["Al", 1.32, 7.75, 7.27], ["Al", 5.19, 8.34, 10.21], ["Al", 5.62, 11.23, 1.04], ["Al", 12.3, 3.04, 7.85], ["Al", 2.23, 10.83, 1.86], ["Al", 6.03, 2.9, 2.73], ["Al", 4.1, 11.01, 11.26], ["Al", 12.0, 8.27, 10.81], ["Al", 3.93, 0.69, 2.55], ["Al", 8.96, 8.42, 6.45], ["Al", 0.3, 1.29, 5.36], ["Al", 3.87, 7.38, 2.72], ["Al", 7.67, 2.03, 0.5], ["Al", 5.03, 1.49, 0.22], ["Al", 10.96, 7.08, 0.86], ["Al", 6.52, 2.64, 10.29], ["Al", 3.83, 4.58, 4.01], ["Al", 11.36, 0.19, 9.11], ["Al", 4.38, 3.9, 10.97], ["Al", 2.34, 8.24, 9.63], ["Al", 8.59, 7.26, 2.68], ["Al", 11.09, 8.32, 3.11], ["Al", 1.8, 4.08, 11.89], ["Al", 11.23, 2.57, 3.47], ["Al", 8.44, 11.83, 6.94], ["Al", 5.86, 4.65, 5.75], ["Al", 1.57, 10.48, 6.56], ["Al", 2.28, 12.11, 4.57], ["Al", 8.2, 11.16, 9.59], ["Al", 7.27, 6.84, 0.39], ["Al", 8.83, 12.08, 12.16], ["Al", 3.06, 10.84, 8.8], ["Al", 8.58, 2.31, 3.27], ["Al", 3.62, 6.05, 9.7], ["Al", 2.26, 0.89, 0.18], ["Al", 12.02, 5.69, 6.84], ["Al", 9.87, 0.21, 4.62], ["Ti", 4.31, 6.2, 0.26], ["Ti", 9.17, 4.66, 1.78], ["Ti", 4.79, 1.89, 4.9], ["Ti", 0.41, 10.05, 8.92], ["Ti", 11.82, 0.09, 12.14], ["Ti", 1.65, 0.59, 7.8], ["Ti", 11.62, 8.67, 5.81], ["Ti", 11.48, 11.56, 6.6], ["Ti", 3.98, 1.17, 10.0], ["Ti", 2.52, 8.91, 4.69], ["Ti", 8.59, 5.83, 7.11], ["Ti", 11.37, 4.86, 11.9], ["Ti", 3.91, 8.63, 7.38], ["Ti", 12.3, 2.42, 10.54], ["Ti", 5.68, 10.77, 8.71], ["Ti", 10.84, 7.46, 8.49], ["Ti", 12.02, 5.03, 2.57], ["Ti", 4.15, 9.05, 0.75], ["Ti", 8.62, 4.17, 11.16], ["Ti", 4.21, 11.46, 6.36], ["Ti", 1.31, 8.17, 2.12], ["Ti", 4.72, 10.39, 3.62], ["Ti", 6.05, 5.96, 2.67], ["Ti", 1.62, 6.84, 11.81], ["Ti", 7.81, 8.46, 9.01], ["Ti", 10.11, 1.63, 6.94], ["Ti", 1.39, 6.28, 4.77], ["Ti", 8.92, 9.88, 4.04], ["Ti", 11.88, 9.97, 0.94], ["Ti", 1.74, 2.79, 3.47], ["Ti", 6.23, 1.08, 7.96], ["Ti", 10.31, 6.29, 4.65], ["Ti", 6.38, 9.57, 6.11], ["Ti", 10.51, 4.67, 9.15], ["Ti", 9.46, 7.05, 10.95], ["Ti", 9.17, 1.55, 9.99], ["Ti", 7.57, 2.42, 5.86], ["Ti", 6.7, 8.97, 2.28], ["Ti", 7.53, 12.2, 2.62], ["Ti", 3.68, 3.49, 1.35], ["Ti", 5.24, 4.13, 8.34], ["Ti", 10.3, 10.21, 10.83]]}, "notes_on_the_results": {"doubts": ["Up to 10 of a cell's light atoms ended within 1.6 Å of another, and so are bonded to each other."]}, "run_times": ["melting and quenching, on the learned potential PET-MAD-XS, 3 runs (140 atoms): 919 to 1,000 s each on 4 vCPUs (AMD EPYC).", "relaxations with the learned potential PET-MAD, and not DFT, 3 runs (140 atoms): 19 to 27 s each on 4 vCPUs (AMD EPYC, Intel Xeon).", "PBEsol relaxation, in VASP, 8 runs (140 atoms): 229 to 2,460 s each on 32 vCPUs (AMD EPYC, Intel Xeon).", "r²SCAN single point with optical matrix elements, in VASP, 3 runs (140 atoms): 714 to 904 s each on 32 vCPUs (AMD EPYC).", "PBEsol single point with optical matrix elements, in VASP, 3 runs (140 atoms): 467 to 1,330 s each on 32 vCPUs (AMD EPYC).", "LDA single point with optical matrix elements, in VASP, 3 runs (140 atoms): 659 to 833 s each on 32 vCPUs (AMD EPYC)."]}